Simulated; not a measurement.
{"formula": "KTlRhF6", "space_group": "P312", "property": "effective masses", "method": {"name": "r²SCAN without spin–orbit coupling or phonons, as the bare bands' conductivity masses, averaged over each edge's carriers at 300 K", "program": "The DFT code and BoltzTraP2 26.3.1"}, "notes": ["A carrier's mass is the harmonic mean over directions.", "The distance to the next band is the least at one k-point, among the states within 0.1 eV of the edge.", "Spin–orbit coupling on its heavy atoms can change the masses markedly.", "The moments are held in their order, which a real crystal may have lost at 300 K. Another order, even of nearly the same energy, can halve or double a heavy mass.", "Values are capped at 50 mₑ. A heavier mass is only rough, and the interpolation's noise can make it far too light.", "The remaining notes are on the crystal's structure and ground state.", "The magnetic orders were compared without spin–orbit coupling, which is strong on Rh, and can change which is lowest.", "r²SCAN can choose the wrong magnetic order, or give one to a crystal that really has none."], "caution": "Some of these results are doubtful; see the notes after them.", "values": {"electron_mass_mₑ": 13, "electron_masses_by_direction_mₑ": {"in the ab plane": 11, "along c": 19}, "electron_density_of_states_mass_mₑ": 6.7, "effective_density_of_conduction_states_at_300_K_per_cm3": 4.3e+20, "distance_to_the_next_conduction_band_of_its_spin_eV": 2.22, "hole_mass_mₑ": 19, "hole_masses_by_direction_mₑ": {"in the ab plane": 14, "along c": "over 50"}, "hole_density_of_states_mass_mₑ": 18, "effective_density_of_valence_states_at_300_K_per_cm3": 1.9e+21, "distance_to_the_next_valence_band_of_its_spin_eV": 0.08}, "structure": {"cell": {"a": 6.151, "c": 5.02}, "sites": [["K", "1a", 0, 0, 0], ["Tl", "1d", "1/3", "2/3", 0.5], ["Rh", "1f", "2/3", "1/3", 0.5], ["F", "6l", 0.4024, 0.0729, 0.7152]], "relaxed_in": "r²SCAN", "starting_structure": "a calculated one from the Alexandria database"}, "ground_state": {"method": "r²SCAN", "program": "dft", "energy_above_hull_meV_per_atom": 66, "magnetic_order": "antiferromagnetic"}, "notes_on_the_results": {"notes": ["Holes: 13.5 mₑ in the ab plane and 97 along c, with a harmonic mean of 18.9. Their density-of-states mass, with all bands and valleys, is 17.9 mₑ. At the edge's own wavevector, the next band of its spin lies 0.11 eV lower. Among the states within 0.1 eV of the edge, that vertical distance falls to about 0.08 eV.", "The gap of these bands, 0.29 eV, is well under HSE06's, 0.85, so their edges may be other states than the real ones, or have other shapes.", "The magnetic cell is twice as large as the crystal's primitive cell. That folds the bands, so the next band can be the same one, brought from another wavevector.", "The remaining notes are on the crystal's structure and ground state.", "Without a U, the gap in r²SCAN of a compound with moments on an open d shell can be several times too narrow."], "on_the_method": {"known_error": "We have no test on magnets or on bands as narrow as its electrons' and holes', whose masses depend strongly on the functional, and whose real carriers often hop as small polarons."}}, "run_times": {"this_property": ["r²SCAN single point with band energies, 5 runs (18 atoms, 144 k-points, spin-polarised): from 15 s (bands at 1 k-point) to 53 s (bands at 320 k-points) on 16 vCPUs, summing to 2.8 min.", "BoltzTraP2, band interpolation and Boltzmann transport (18 atoms, 8 bands, 96 irreducible k-points): 5 s on 4 vCPUs (AMD EPYC).", "Together these used 45 vCPU-minutes."]}}